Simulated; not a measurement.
{"formula": "FePtPaO6", "space_group": "P-31c", "property": "magnetic ordering temperature, exchange couplings and magnons", "method": {"name": "r²SCAN linear response, with a classical Monte Carlo", "program": "The DFT code and UppASD 6.0.2", "known_error": "On insulators it came within a fifth of the measured ordering temperature for 10 of 16 in our first test, but within a quarter for only 3 of 11 in a second, where it gave 0.5 to 5 times the measured one."}, "notes": ["The spins are turned slightly, with all the electrons free to relax, and the energy is mapped on E = −Σ J e·e over pairs of unit vectors, so a positive J favours parallel spins.", "The magnons are from linear spin-wave theory without anisotropy.", "The response is on a k-mesh of 144 points, with 192 empty bands and a smearing of 0.05 eV.", "The response leaves out the U with which the crystal was relaxed.", "The Curie–Weiss temperature is much rougher than an ordering temperature, and can have the wrong sign where couplings compete.", "A coupling's neighbours are the number of such pairs that an atom of its first site has, on average.", "With the same couplings, quantum spins S would have mean-field and Curie–Weiss temperatures (S + 1)/S times as large as these classical ones.", "For Cr, Mn, Fe and Ni, r²SCAN's couplings are about 1.1 to 1.7 times too strong (judging by Alaei et al., arXiv:2504.15764). Classical spins order too low, which partly hides that in the temperature.", "The values leave out spin–orbit coupling.", "The remaining notes are on the crystal's structure and ground state.", "Few compounds of Pa have been made, so a missing competing phase is likelier than usual.", "In our tests on oxides, the gap in r²SCAN with a U missed measured ones by 0.5 eV on average, and was about as often too wide as too narrow.", "r²SCAN+U can choose the wrong magnetic order, or give one to a crystal that really has none."], "caution": "Some of these results are doubtful; see the notes after them.", "structure": {"cell": {"a": 5.271, "c": 8.957}, "sites": [["Fe", "2b", 0, 0, 0], ["Pt", "2c", "1/3", "2/3", 0.25], ["Pa", "2d", "2/3", "1/3", 0.25], ["O", "12i", 0.0227, 0.3382, 0.1238]], "relaxed_in": "r²SCAN+U (U = 2.5 eV on Fe)", "starting_structure": "a calculated one from the Alexandria database"}, "values": {"neel_temperature_K": 77, "mean_field_temperature_K": 100, "curie_weiss_temperature_K": -151, "model_keeps_the_order": true, "magnon_bandwidth_meV": 13, "fastest_magnon_speed_km_per_s": 9.1, "slowest_magnon_speed_km_per_s": 5.2, "mean_spins_with_what_they_induce_μB": {"Fe": 4.93}, "chief_couplings": [{"pair": "Fe–Fe", "distance_Å": 4.48, "neighbours": 2, "spins": "opposed", "J_meV": -5.21}, {"pair": "Fe–Fe", "distance_Å": 5.27, "neighbours": 6, "spins": "parallel", "J_meV": -1.14}, {"pair": "Fe–Fe", "distance_Å": 6.92, "neighbours": 6, "spins": "opposed", "J_meV": -3.18}, {"pair": "Fe–Fe", "distance_Å": 6.92, "neighbours": 6, "spins": "opposed", "J_meV": -0.48}]}, "ground_state": {"method": "r²SCAN+U", "program": "dft", "energy_above_hull_meV_per_atom": 135, "magnetic_order": "antiferromagnetic"}, "notes_on_the_results": {"notes": ["In this calculation it is an insulator.", "All of one atom's couplings add up to: Fe +25.9 meV. In such a sum each counts as positive where it favours this order. The model fades them out between 7 and 14 Å, and each sum is of the faded ones, though the chief couplings are given whole. In the model, parallel spins lie 32 meV per spin above this order, with the structure held.", "In the model this order is stable against every small turn, so no spiral, canting or other order lies lower.", "In our tests this response put near neighbours' couplings up to about 4 meV too far in favour of the order that it started from. With couplings as weak as these, that can decide whether the order is stable, and raise its temperature and its magnons' energies and speeds."]}, "run_times": {"this_property": ["r²SCAN single point (18 atoms, 75 k-points, spin-polarised, light settings): 19 s on 4 vCPUs (Intel Xeon).", "r²SCAN single point with exchange couplings (18 atoms, 144 k-points, spin-polarised): 4.1 min on 16 vCPUs (Intel Xeon).", "UppASD, classical Heisenberg Monte Carlo temperature scan with the model's ground state and spin waves (2 spins and 108 couplings per cell, supercells of some thousands of spins): 18 s on 16 vCPUs (Intel Xeon).", "Together these used 72 vCPU-minutes."]}}